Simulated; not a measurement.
{"material": "amorphous Hf₄₆Zr₂₉Ba₂₅ oxide", "nominal_atomic_percent": {"Ba": 9.09, "Hf": 16.73, "O": 63.64, "Zr": 10.55}, "how_its_cells_were_made": "The learned potential PET-MAD-S 1.6 cooled 6 melts of about 100 atoms (starting temperature 4500 K) at 99 K/ps, with its pressure corrected to DFT's, to 45% of their starting temperature, and then to 300 K in a few ps. VASP, in r²SCAN+rVV10 without spin, then relaxed each glass's atoms and volume at 0 K. Springs kept the hot anions from pairing. So fast a quench leaves more disorder than a real glass has, and the composition may really crystallise or unmix.", "cell": "Number 6 of 6. One cell's values scatter about the glass's.", "atoms_in_the_cell": {"Ba": 9, "Hf": 16, "O": 61, "Zr": 10}, "structure": {"method": "A learned potential's quench, last relaxed in r²SCAN+rVV10 by our DFT code.", "cubic_cell_side_angstrom": 11.195, "positions_angstrom": {"Ba": [[10.21, 3.21, 4.16], [4.64, 3.35, 2.77], [10.64, 2.46, 0.33], [0.8, 0.19, 5.22], [3.08, 2.61, 9.26], [2.99, 6.58, 9.53], [0.99, 9.3, 1.48], [6.46, 8.03, 9.19], [10.41, 6.07, 9.69]], "Hf": [[7.7, 3.67, 8.9], [7.7, 0.09, 4.14], [4.71, 5.36, 6.55], [4.42, 10.54, 0.1], [9.35, 9.84, 6.58], [1.97, 3.78, 5.81], [10.44, 6.52, 2.34], [2.18, 1.5, 2.49], [4.82, 7.39, 1.32], [4.18, 10.06, 3.33], [7.86, 9.0, 1.95], [6.38, 8.82, 5.62], [1.42, 10.58, 8.92], [0.24, 7.05, 5.51], [6.73, 0.34, 7.95], [3.31, 8.9, 6.81]], "O": [[5.17, 9.97, 7.12], [3.11, 10.9, 1.74], [9.16, 5.83, 0.94], [8.23, 10.1, 8.47], [0.69, 1.41, 9.33], [5.77, 1.52, 6.58], [1.03, 7.01, 3.51], [7.46, 10.6, 6.17], [10.65, 10.94, 7.79], [7.83, 5.55, 9.59], [0.56, 6.76, 0.79], [5.55, 9.41, 1.78], [4.18, 8.58, 10.9], [5.69, 10.72, 4.49], [8.49, 4.3, 7.05], [0.43, 0.76, 2.36], [8.2, 8.89, 11.08], [2.91, 11.13, 10.15], [4.58, 8.26, 4.83], [4.8, 6.2, 3.12], [3.7, 0.97, 3.87], [8.28, 1.74, 7.55], [6.01, 4.25, 7.62], [8.06, 8.15, 6.74], [9.68, 6.63, 4.4], [2.64, 10.93, 7.3], [9.76, 8.43, 2.15], [0.45, 5.0, 5.55], [6.94, 7.08, 1.96], [6.78, 4.4, 2.2], [3.07, 2.16, 6.45], [1.73, 2.77, 4.03], [4.54, 7.22, 7.45], [7.88, 11.03, 2.14], [5.63, 6.27, 11.02], [6.53, 6.63, 5.58], [8.89, 0.74, 10.74], [10.95, 8.99, 5.76], [1.32, 4.57, 10.32], [10.26, 6.69, 7.16], [7.59, 2.04, 4.33], [2.35, 2.91, 1.14], [6.38, 2.01, 9.25], [5.23, 1.2, 0.89], [3.27, 5.11, 4.92], [0.26, 2.51, 6.53], [2.09, 8.69, 8.41], [0.08, 9.69, 10.25], [3.26, 8.35, 2.51], [7.57, 8.99, 4.0], [3.09, 4.66, 7.49], [5.63, 4.21, 4.97], [8.11, 4.67, 4.66], [3.28, 5.96, 1.08], [2.97, 10.05, 5.02], [2.22, 7.46, 5.86], [11.17, 4.54, 2.21], [6.05, 10.84, 10.0], [7.55, 3.31, 11.06], [9.72, 3.36, 9.26], [9.52, 11.16, 4.97]], "Zr": [[1.61, 4.94, 1.01], [7.33, 5.33, 0.46], [8.61, 6.16, 6.15], [6.72, 5.8, 3.64], [3.06, 6.98, 4.02], [10.39, 1.9, 8.02], [4.09, 0.61, 5.9], [6.9, 1.35, 11.11], [9.34, 10.15, 10.11], [7.08, 3.19, 5.9]]}}, "density": {"method": "The volume that VASP's r²SCAN+rVV10 gave after the learned potential's quench.", "known_error": "It was 4% from the measured density (root mean square) in 45 oxide glasses and dense films.", "g_per_cm3": 7.08}, "thermal_conductivity": {"method": "Calculated by the harmonic theory of Allen and Feldman, in r²SCAN+rVV10 without spin, by our plane-wave PAW DFT code. That relaxed the cell's atoms again at its volume, to 0.003 eV/Å, and found its force constants by perturbation theory, at 500 eV and Γ. They were interpolated to 4×4×4 wavevectors, with the long-ranged forces of the Born charges. A mode's diffusivity sums its couplings to the others by the heat flux, and we gave that sum's delta function a Gaussian's standard deviation of 1 meV, which is four spacings of the lower half of the modes. The modes have Bose–Einstein statistics, and the structure is frozen at every temperature. Anharmonicity, the long free paths of sound waves, any electrons' heat and a film's interfaces are left out.", "known_error": "It usually reads low, and it failed its check on films. For about 55 bulk oxide glasses at room temperature, it gave a median 0.8 of the measured value, and 0.65 to 1.1 for eight in ten. About a quarter of those were measured as diffusivities, which we multiplied by our own heat capacities. For 19 oxide and nitride films the median was 0.8 too, but that range was 0.5 to 1.6, and it predicted the changes between one laboratory's films no better than assuming none. In–Zn and In–Ga–Zn oxides read 0.45 to 0.75, and no oxide of Hf or Zr could be checked. Other temperatures are nearly unchecked, and the cold values can be much lower still, as Si₃N₄'s was at 100 K.", "at_300_k_w_per_m_k": 0.714, "along_x_y_and_z_at_300_k_w_per_m_k": [0.737, 0.739, 0.666], "by_temperature_w_per_m_k": {"100 K": 0.368, "150 K": 0.501, "200 K": 0.598, "250 K": 0.666, "300 K": 0.714, "400 K": 0.773, "500 K": 0.805, "600 K": 0.824}}, "dielectric_response": {"method": "Perturbation theory in r²SCAN+rVV10 by our DFT code, on a shifted 2×2×2 mesh, with the ions' part from the harmonic modes at Γ. One soft mode can dominate that part in a cell.", "known_error": "These weren't themselves checked against measurements. In 356 oxide cells both constants were a median 2% above those of a method in VASP, whose static constant erred by about 25% against measured oxides. That one was 1.6 to 1.8 times too high for five of nine films with much La or Zr, and only 0.4 to 0.6 of the four highest measured constants, those of Nb₂O₅, SrTa₂O₆, LaLuO₃ and a bismuth borate.", "electronic_dielectric_constant": 4.07, "static_dielectric_constant": 18.5, "mean_born_charges_e": {"Ba": 2.81, "Hf": 4.88, "O": -2.47, "Zr": 4.73}}, "run_times": ["r²SCAN+rVV10 relaxation, perturbation theory with a field and Allen–Feldman sums in our DFT code (96 atoms): 702 s on 16 vCPUs (AMD EPYC)."]}